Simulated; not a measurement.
{"formula": "Ni2Rh2Ir", "space_group": "R-3m", "property": "Bader charges", "method": {"name": "r²SCAN, with Bader's analysis of the density", "program": "our DFT code", "known_error": "In our tests on over 100 crystals, our DFT code's and VASP's mean charges of an element differed by 0.01 e in the median, and by about 0.3 e at most, in perchlorates, where our DFT code's match a calculation with all the electrons."}, "notes": ["A Bader charge is not an oxidation state: in a salt it's usually smaller, and in an alloy it also counts how the atoms share the space.", "Our own script averages the atoms' charges, and gives any maximum of the density on a bond between two like atoms of a non-metal or metalloid to those atoms.", "Electrons between the atoms, as in an electride, count as an atom's unless the density has a maximum there.", "The values leave out spin–orbit coupling.", "The remaining notes are on the crystal's structure and ground state.", "r²SCAN can give a metal moments that are too large, or that the real one lacks, and can choose the wrong order."], "caution": "The crystal's structure or ground state is in some doubt; see the notes after the results.", "structure": {"cell": {"a": 2.652, "c": 31.576}, "sites": [["Ni", "6c", 0, 0, 0.197], ["Rh", "6c", 0, 0, 0.4038], ["Ir", "3a", 0, 0, 0]], "relaxed_in": "r²SCAN", "starting_structure": "a calculated one from the Alexandria database"}, "values": {"mean_charges_e": {"Ni": 0.09, "Rh": -0.06, "Ir": -0.07}, "mean_basin_volumes_Å3": {"Ni": 11.3, "Rh": 13.6, "Ir": 14.3}}, "ground_state": {"method": "r²SCAN", "program": "our DFT code", "energy_above_hull_meV_per_atom": 71, "magnetic_order": "antiferromagnetic", "kind_of_order_is_decided_in_this_method": false}, "notes_on_the_results": {"notes": ["The remaining notes are on the crystal's structure and ground state.", "The magnetic order is undecided, since the lowest states are too close to rank with confidence."]}, "run_times": {"this_property": ["Our DFT code, r²SCAN single point with Bader charges (10 atoms, 800 k-points, spin-polarised): 46 s on 16 vCPUs (AMD EPYC)."]}}